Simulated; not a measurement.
{"formula": "Sr2AgZn3", "space_group": "Fmmm", "property": "optical response and colour of a metal", "method": {"name": "r²SCAN", "program": "dft", "known_error": "In our tests on 21 metals, its reflectance near 633 nm missed the measured one by 4 percentage points in the median, but by 19 to 28 in copper, TiN and AuAl₂, and in an earlier test by 38 in VN."}, "notes": ["The spectrum is that of independent particles, without local fields or spin–orbit coupling. The free electrons' damping isn't calculated, but taken as 0.1 eV. The transitions between bands are smeared by 0.1 eV, and their lifetimes, which would smooth peaks and dips, are left out.", "A reflectance is a flat surface's at normal incidence, and the colour is that of its mirror reflection in daylight. They and ε are means over polarisations. The film is free-standing and has that mean ε, and the sunlight is AM1.5G. The sphere is far smaller than the wavelength, and a value for a range is a mean over photon energy.", "The lowest plasmon is taken as the first energy at which ε₁ rises through zero with an ε₂ under 2, or under 5 if that zero is sharp. The strongest peak of energy loss can lie far higher. Over 8 eV ε₁ often grazes zero, so the plasmon can be many eV wide, and another zero could have counted. Its energy hasn't been tested against measurement."], "structure": {"cell": {"a": 8.624, "b": 9.087, "c": 15.657}, "sites": [["Sr", "8f", 0.25, 0.25, 0.25], ["Sr", "8g", 0.244, 0, 0], ["Ag", "8i", 0, 0, 0.1673], ["Zn", "8i", 0, 0, 0.3368], ["Zn", "16m", 0, 0.2447, 0.418]], "relaxed_in": "r²SCAN", "starting_structure": "a calculated one from the Alexandria database"}, "values": {"unscreened_plasma_energy_of_free_electrons_eV": 4.94, "least_unscreened_plasma_energy_over_polarisations_eV": 4.45, "polarisation_of_plasmon_and_onset": "along c", "lowest_plasmon_eV": 9.81, "interband_onset_eV": null, "reflectance_percent": {"450 nm": 69, "550 nm": 67, "633 nm": 66, "650 nm": 67}, "permittivity_at_633_nm": {"ε1": -13, "ε2": 8.1}, "interband_ε2": {"0.5 eV": 71, "0.75 eV": 23, "1 eV": 14, "1.25 eV": 18, "1.5 eV": 17, "2 eV": 7.3, "3 eV": 3.3, "5 eV": 3.3}, "plasmonic_quality_−ε1/ε2_at_633_nm": 1.6, "colour_CIELAB": {"L*": 85, "a*": 1, "b*": -2, "C*": 2}, "sunlight_absorbed_by_an_opaque_piece_percent": 27, "daylight_through_a_10_nm_film_percent": 46, "width_of_hyperbolic_range_eV": 0.0, "absorption_of_a_small_sphere_in_water_um2_per_um3": {"400 to 700 nm": 27, "700 to 1350 nm": 7.1}, "mean_interband_ε2_from_800_to_2500_nm": 23}, "ground_state": {"method": "r²SCAN", "program": "dft", "energy_above_hull_meV_per_atom": 10, "magnetic_order": "none"}, "notes_on_the_results": {"notes": ["The free electrons' plasma energy is 4.94 eV (4.4 along a, 5.1 along b and 5.2 along c). The plasmon is given for light polarised along c, where the crystal conducts best. That polarisation's ε₁ first rises through zero at 4.44 eV, but with an ε₂ of 3.0 that is too damped to count as a plasmon. With such a loss a zero counts only if its width is under a fifth of its energy, and this one's width is more than that energy. The lowest zero that is sharp, or has little loss, is the plasmon at 9.81 eV.", "Up to 8 eV, the mean ε₂ of the transitions between bands has a local peak of 3.6 at 5.8 eV. For light polarised along c, the ε₂ of the transitions between bands is already over 1 at 0.3 eV, the lowest energy that is looked at, so no onset is given. A clear window, in which it stays under 1 just above the plasmon, is looked for only where the plasmon lies under 5 eV.", "At 633 nm, by axis, ε is −0.82 + 4.9i along a, −18 + 9.5i along b and −18 + 9.8i along c. Depending on the polarisation, it reflects 35% along a, 82% along b and 82% along c, a contrast of 47 points.", "Between 0.5 and 5 eV, a small sphere of it in water absorbs with its most prominent peak at 3.32 eV, where its cross-section for each volume is 184 μm² per μm³ and ε is −3.7 + 1.3i for the polarisation that absorbs most. The sphere's plasmon needs ε₁ near −3.5 and a small ε₂.", "From 4.21 eV to 6.19 eV, ε₁ is negative for one polarisation and positive for another, and that is the widest of several such stretches. But to count as hyperbolic it has to be larger in size than ε₂ in both, and no such range is 0.05 eV wide. Within that stretch it comes nearest at 5.82 eV, where ε is 0.88 + 3.8i along a, −0.85 + 3.6i along b and −0.77 + 3.5i along c."]}, "run_times": {"this_property": ["r²SCAN single point with independent-particle optics (12 atoms, 200 k-points, 100-point k-mesh for the optics, 181 bands, k·p interpolation between the k-points): 1.9 min on 4 vCPUs (AMD EPYC)."]}}